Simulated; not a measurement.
{"material": "amorphous SiO₂/largely crystalline HfO₂ with an oxide layer of 75% Te and 25% Zr", "family": "dipole layers between amorphous silica and largely crystalline hafnia", "design": {"dopant": "Te", "codopant": "Zr", "share": 25}, "added_cations_1e14_per_cm2": {"Te": 5.44, "Zr": 1.81}, "method": "Learned potentials made this structure. NEP89 quenched the two films, and PET-MAD relaxed them, and then, with every mass set to 25 u, melted the middle of the stack at 5000 K, held it at 3200 K for 4.5 ps, cooled it to 1400 K in 9 ps and then to 100 K, and relaxed it. r²SCAN at 500 eV (PAW, Γ point, dipole correction) then relaxed it for up to 12 steps, towards 0.12 eV/Å. Atoms tagged 0 stayed where the potentials put them, and those tagged 2 moved as one body. The undoped stacks' and crystalline oxides' values were calculated beforehand in the DFT code, with the same PAW files. A threshold shift is the vacuum step of a blank, which is the same stack with a layer of HfO₂, less this stack's.", "check_against_measurements": "This method missed its check: for six elements, differences between mean shifts were 0.32 V off, where 0.25 was allowed and predicting no change gives 0.44. That supports a large change's direction, and not its size. The other quantities are unchecked. No measured shift was compared for Te. No measured shift was compared for Zr.", "limits": "There is no silicon channel, gate metal or fixed charge, and the layer was put at the interface by hand. The potentials have no explicit long-range electrostatics. PET-MAD's energies favour large dipoles more than r²SCAN's do, so it probably exaggerates differences between layers. The slab's free faces can set its gap. The melt's height is fixed by an assumed volume for each oxide, which the added thickness mostly repeats.", "note": "This is one small glass. Its step scatters from glass to glass by 0.6 to 1.2 V, depending on the layer, so only the mean of many is a prediction. A state's shares are as the DFT code divides it among the atoms, and another division would give other shares.", "zero_of_the_shifts": "The blank only adds HfO₂ to HfO₂, which should shift nothing, yet its vacuum step lies 0.26 ± 0.05 V from that of the stack with no layer, for an unknown cause. So the zero of these shifts is unsure by about that much, and those from the blank were mostly more negative than the measured ones.", "threshold_shift_of_all_cells_V": {"mean": -0.697, "standard_error": 0.067, "cells": 126, "mean_from_the_stack_with_no_layer": -0.439}, "r2SCAN": {"vacuum_step_hafnia_less_silica_eV": -0.18, "slab_gap_eV": 2.344, "highest_filled_state_shares": {"O": 0.75, "Si": 0.0, "Hf": 0.05, "Te": 0.19, "Zr": 0.0}, "lowest_empty_state_shares": {"O": 0.43, "Si": 0.01, "Hf": 0.01, "Te": 0.55, "Zr": 0.0}, "threshold_shift_V": -1.115, "largest_force_left_eV_per_angstrom": 0.116, "dopants": {"Te": {"effective_coordination_number": 3.27, "oxygen_bond_angstrom": 1.919, "share_of_its_oxygens_on_Si": 0.26, "share_of_its_oxygens_on_Hf": 0.42}, "Zr": {"effective_coordination_number": 5.07, "oxygen_bond_angstrom": 2.078, "share_of_its_oxygens_on_Si": 0.25, "share_of_its_oxygens_on_Hf": 0.58}}, "Si_O_Si_bridges": 44, "oxygens_on_one_Si": 8, "O_O_bonds": 0}, "structure_from_the_learned_potentials": {"cell_angstrom": [10.5, 10.5, 30.0], "elements": "O O Si O O O O Si O O O Si O O O Si O Si Si O O O O O O O Si O Si Si O O O Si O O Si O Si O Si O O O O Si O O Si O Si O O O O Si O O Si O O Si Si O O Si Si O Si Si O O O O Hf O O O O O O O O O Hf Hf O Hf Hf O O Hf O Hf O O O Hf O Hf Hf O O O O O O Hf Hf O O O Hf Hf O O Hf O Hf O O Hf O O O Hf O O O O Hf Hf O Hf O O O Hf O O O O Hf Hf Te O Te O O O Zr O O Te O O Zr O O O O O Te O O Te O Te", "tags": "100010011000011001001011001001101010111110011001111100111000010011110011221211122212221211122112112121212221221112121211222212211112221121112121111111111111111111111111", "positions_angstrom": [[6.371, 9.307, 9.92], [10.329, 9.98, 5.554], [3.38, 1.358, 6.257], [6.757, 5.049, 8.451], [0.94, 9.254, 9.905], [6.169, 8.656, 5.753], [4.841, 9.188, 7.936], [3.783, 7.967, 12.941], [3.844, 6.515, 13.656], [3.032, 5.545, 5.328], [8.821, 7.913, 5.63], [7.364, 7.682, 6.297], [7.902, 3.769, 6.482], [7.457, 7.262, 10.692], [3.22, 2.164, 10.526], [0.332, 0.782, 6.372], [10.494, 8.426, 7.662], [4.182, 2.111, 9.243], [10.331, 9.633, 8.751], [9.469, 2.91, 8.478], [9.366, 3.861, 10.906], [4.723, 3.605, 9.078], [5.368, 5.716, 10.568], [5.325, 0.993, 9.486], [10.488, 4.592, 6.774], [1.016, 7.548, 5.363], [10.364, 3.381, 9.737], [3.54, 8.05, 5.991], [9.413, 3.357, 6.917], [6.116, 6.761, 11.57], [5.955, 1.719, 15.352], [0.295, 0.471, 7.976], [0.672, 2.101, 10.279], [10.304, 8.426, 6.032], [5.133, 8.008, 11.984], [1.853, 0.997, 5.936], [2.208, 9.398, 10.896], [9.438, 5.518, 13.779], [1.048, 2.435, 14.112], [3.09, 8.872, 16.976], [1.877, 1.776, 11.299], [9.912, 2.078, 6.05], [6.963, 6.157, 5.993], [6.791, 3.44, 10.569], [0.849, 4.591, 9.257], [3.625, 4.202, 6.095], [1.872, 6.428, 7.494], [1.899, 0.236, 11.748], [7.584, 8.36, 9.438], [3.6, 9.595, 10.101], [5.919, 4.473, 9.696], [1.693, 2.621, 12.654], [3.558, 1.579, 7.864], [3.666, 2.724, 5.405], [8.406, 1.458, 11.461], [4.992, 9.912, 9.364], [8.611, 0.083, 14.268], [4.324, 0.111, 5.79], [2.386, 6.914, 6.01], [5.187, 4.408, 6.462], [7.48, 7.823, 7.896], [8.823, 4.074, 14.069], [4.714, 9.126, 6.334], [2.556, 3.998, 7.318], [7.893, 4.058, 15.41], [8.064, 3.061, 11.453], [5.189, 5.702, 14.185], [2.0, 3.224, 15.139], [6.7, 4.818, 6.839], [1.29, 4.928, 7.73], [7.803, 3.541, 12.951], [8.885, 9.371, 9.476], [6.378, 5.831, 24.607], [1.128, 8.585, 22.846], [2.962, 3.434, 19.415], [1.12, 5.858, 22.655], [8.042, 2.321, 18.888], [0.898, 6.111, 15.752], [8.246, 7.504, 18.936], [4.632, 8.587, 22.835], [4.631, 0.612, 22.65], [6.379, 0.581, 24.602], [5.746, 6.314, 15.562], [2.876, 5.833, 24.601], [9.881, 9.705, 23.144], [8.127, 1.868, 24.24], [2.72, 4.73, 21.01], [8.127, 7.117, 24.237], [1.142, 0.86, 20.568], [4.584, 2.143, 19.004], [3.486, 0.894, 15.785], [4.628, 1.87, 24.233], [4.627, 3.336, 22.844], [4.615, 0.772, 20.519], [5.4, 7.032, 18.679], [9.878, 8.27, 24.672], [4.725, 4.173, 14.428], [8.06, 0.879, 20.547], [6.376, 8.273, 24.659], [4.79, 6.21, 20.503], [4.628, 7.122, 24.228], [8.198, 10.041, 19.056], [6.376, 3.022, 24.668], [6.484, 7.349, 20.863], [1.124, 3.333, 22.844], [9.875, 5.828, 24.607], [8.134, 8.582, 22.846], [9.869, 8.718, 19.419], [9.874, 4.452, 23.137], [9.875, 3.02, 24.664], [3.039, 7.25, 20.328], [9.905, 4.785, 20.919], [8.122, 6.115, 20.503], [2.875, 4.453, 23.137], [9.904, 7.276, 20.834], [2.882, 8.272, 24.658], [2.686, 8.84, 19.036], [9.882, 0.58, 24.616], [1.278, 4.424, 16.755], [3.118, 3.703, 17.288], [2.876, 3.022, 24.664], [2.881, 9.705, 23.133], [8.134, 0.606, 22.659], [4.629, 5.857, 22.651], [1.13, 2.357, 19.075], [1.126, 1.869, 24.236], [2.883, 0.581, 24.601], [5.996, 3.474, 17.178], [4.626, 9.773, 19.085], [6.395, 10.014, 20.98], [6.263, 3.485, 19.36], [6.378, 4.454, 23.138], [8.125, 3.329, 22.844], [1.125, 7.119, 24.236], [9.905, 9.981, 21.027], [6.354, 1.997, 20.78], [8.126, 5.856, 22.655], [1.159, 6.138, 20.456], [4.6, 4.665, 19.271], [2.795, 9.933, 20.905], [1.124, 0.61, 22.655], [7.586, 5.068, 18.766], [6.385, 9.705, 23.133], [6.463, 8.766, 19.24], [7.354, 2.454, 16.34], [9.822, 1.986, 20.676], [7.728, 10.412, 12.42], [6.335, 5.976, 12.985], [1.013, 7.577, 18.911], [1.328, 4.909, 18.773], [4.18, 2.842, 15.803], [8.718, 6.744, 16.162], [2.887, 1.946, 20.841], [9.952, 0.253, 15.651], [10.444, 9.03, 16.021], [10.029, 2.993, 14.178], [6.884, 6.663, 17.183], [10.212, 3.332, 17.021], [6.645, 8.6, 17.173], [1.037, 10.089, 18.974], [3.679, 9.115, 14.1], [2.482, 8.188, 11.96], [4.341, 9.704, 15.849], [6.461, 4.735, 21.029], [0.872, 0.829, 14.493], [10.012, 7.053, 14.891], [6.081, 0.437, 12.842], [9.878, 3.34, 19.164]]}, "structure_after_r2SCAN": {"cell_angstrom": [10.5, 10.5, 30.0], "elements": "O O Si O O O O Si O O O Si O O O Si O Si Si O O O O O O O Si O Si Si O O O Si O O Si O Si O Si O O O O Si O O Si O Si O O O O Si O O Si O O Si Si O O Si Si O Si Si O O O O Hf O O O O O O O O O Hf Hf O Hf Hf O O Hf O Hf O O O Hf O Hf Hf O O O O O O Hf Hf O O O Hf Hf O O Hf O Hf O O Hf O O O Hf O O O O Hf Hf O Hf O O O Hf O O O O Hf Hf Te O Te O O O Zr O O Te O O Zr O O O O O Te O O Te O Te", "tags": "100010011000011001001011001001101010111110011001111100111000010011110011221211122212221211122112112121212221221112121211222212211112221121112121111111111111111111111111", "positions_angstrom": [[6.374, 9.355, 9.881], [10.329, 9.98, 5.554], [3.38, 1.358, 6.257], [6.757, 5.049, 8.451], [0.93, 9.277, 9.91], [6.169, 8.656, 5.753], [4.841, 9.188, 7.936], [3.841, 8.204, 12.907], [3.978, 6.836, 13.75], [3.032, 5.545, 5.328], [8.821, 7.913, 5.63], [7.364, 7.682, 6.297], [7.902, 3.769, 6.482], [7.483, 7.326, 10.641], [3.191, 2.161, 10.477], [0.332, 0.782, 6.372], [10.494, 8.426, 7.662], [4.184, 2.116, 9.236], [10.331, 9.633, 8.751], [9.469, 2.91, 8.478], [9.325, 4.015, 10.832], [4.723, 3.605, 9.078], [5.371, 5.798, 10.548], [5.342, 1.022, 9.47], [10.488, 4.592, 6.774], [1.016, 7.548, 5.363], [10.337, 3.429, 9.74], [3.54, 8.05, 5.991], [9.413, 3.357, 6.917], [6.118, 6.906, 11.497], [6.277, 2.19, 15.415], [0.295, 0.471, 7.976], [0.614, 2.18, 10.378], [10.304, 8.426, 6.032], [5.102, 8.141, 11.841], [1.853, 0.997, 5.936], [2.19, 9.487, 10.901], [9.596, 6.038, 13.611], [1.284, 2.896, 14.116], [3.401, 9.476, 16.822], [1.879, 1.863, 11.33], [9.912, 2.078, 6.05], [6.963, 6.157, 5.993], [6.748, 3.54, 10.673], [0.858, 4.6, 9.25], [3.625, 4.202, 6.095], [1.872, 6.428, 7.494], [1.834, 0.316, 11.758], [7.586, 8.421, 9.412], [3.566, 9.707, 10.078], [5.897, 4.515, 9.713], [1.886, 2.791, 12.63], [3.558, 1.579, 7.864], [3.666, 2.724, 5.405], [8.373, 1.674, 11.669], [4.986, 9.943, 9.356], [8.861, 0.732, 14.447], [4.324, 0.111, 5.79], [2.386, 6.914, 6.01], [5.187, 4.408, 6.462], [7.48, 7.823, 7.896], [9.057, 4.57, 13.987], [4.714, 9.126, 6.334], [2.556, 3.998, 7.318], [8.214, 4.582, 15.373], [8.068, 3.276, 11.539], [5.391, 6.114, 14.22], [2.281, 3.753, 15.03], [6.7, 4.818, 6.839], [1.29, 4.928, 7.73], [7.966, 3.936, 12.981], [8.878, 9.431, 9.442], [6.689, 6.679, 24.437], [1.438, 9.433, 22.676], [3.27, 4.238, 19.27], [1.43, 6.706, 22.485], [8.341, 3.123, 18.709], [1.132, 6.688, 15.47], [8.563, 8.291, 18.766], [4.942, 9.435, 22.665], [4.941, 1.46, 22.48], [6.689, 1.429, 24.432], [5.989, 6.85, 15.51], [3.186, 6.681, 24.431], [10.191, 10.553, 22.974], [8.437, 2.716, 24.069], [3.033, 5.564, 20.836], [8.437, 7.965, 24.067], [1.453, 1.657, 20.397], [4.873, 2.914, 18.829], [3.783, 1.368, 15.534], [4.938, 2.718, 24.063], [4.937, 4.184, 22.674], [4.917, 1.567, 20.352], [5.672, 7.85, 18.522], [10.188, 9.118, 24.501], [5.02, 4.567, 14.45], [8.361, 1.68, 20.376], [6.686, 9.121, 24.488], [5.094, 7.012, 20.338], [4.938, 7.97, 24.058], [8.513, 10.849, 18.862], [6.686, 3.87, 24.498], [6.79, 8.174, 20.681], [1.434, 4.181, 22.674], [10.186, 6.676, 24.437], [8.444, 9.43, 22.676], [10.177, 9.503, 19.264], [10.184, 5.3, 22.967], [10.185, 3.868, 24.494], [3.35, 8.063, 20.174], [10.221, 5.603, 20.737], [8.423, 6.937, 20.349], [3.185, 5.301, 22.967], [10.203, 8.099, 20.688], [3.192, 9.12, 24.488], [3.008, 9.612, 18.869], [10.192, 1.428, 24.446], [1.622, 5.082, 16.565], [3.424, 4.363, 17.154], [3.186, 3.87, 24.494], [3.191, 10.553, 22.963], [8.444, 1.454, 22.489], [4.94, 6.705, 22.481], [1.436, 3.166, 18.941], [1.437, 2.717, 24.066], [3.193, 1.429, 24.43], [6.328, 4.081, 17.065], [4.932, 10.577, 18.899], [6.712, 10.83, 20.79], [6.55, 4.281, 19.201], [6.688, 5.302, 22.968], [8.435, 4.177, 22.674], [1.435, 7.967, 24.065], [10.214, 10.813, 20.845], [6.658, 2.812, 20.617], [8.436, 6.704, 22.485], [1.462, 6.938, 20.284], [4.903, 5.464, 19.091], [3.103, 10.752, 20.721], [1.434, 1.458, 22.485], [7.829, 5.885, 18.602], [6.695, 10.553, 22.963], [6.762, 9.569, 19.043], [7.684, 3.0, 16.332], [10.114, 2.81, 20.484], [8.034, 10.621, 12.754], [6.449, 6.28, 12.949], [1.316, 8.365, 18.77], [1.649, 5.693, 18.566], [4.496, 3.286, 15.826], [8.953, 7.288, 15.975], [3.196, 2.76, 20.69], [10.218, 0.725, 15.843], [10.681, 9.474, 15.974], [10.303, 3.537, 14.048], [7.173, 7.371, 17.075], [10.564, 4.002, 16.889], [6.99, 9.323, 16.982], [1.355, 10.883, 18.779], [3.761, 9.468, 13.934], [2.484, 8.302, 11.978], [4.602, 10.17, 15.567], [6.763, 5.559, 20.862], [1.067, 1.35, 14.668], [10.2, 7.581, 14.678], [6.318, 0.305, 13.175], [10.202, 4.144, 18.98]]}, "run_times": ["melt and quench of 2 cells with the learned potential PET-MAD, 64 runs (168 atoms): 2,189 to 7,628 s each on 4 vCPUs (AMD EPYC, Intel Xeon).", "r²SCAN relaxation, 128 runs (168 atoms): 124 to 956 s each on 16 vCPUs (AMD EPYC, Intel Xeon).", "HSE06 single point, 3 runs (168 atoms): 392 to 545 s each on 16 vCPUs (AMD EPYC)."]}